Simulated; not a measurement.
{"formula": "Tl4PbI6", "space_group": "Pbam", "property": "large polarons", "method": {"name": "r²SCAN+rVV10, by Fröhlich's model and Feynman's solution of it, from the band masses, the Born charges and the vibrations at Γ, with the response to a field in r²SCAN", "program": "dft", "known_error": "In our tests on six simple semiconductors and halides, the electrons' coupling lay within 20% of the value that follows from measurements in five (listed by Devreese, arXiv:cond-mat/0004497) and was half of it in CuCl (whose measured phonon we took from memory), and holes, edges of d or f bands and compounds of Pb, Bi or Po weren't tested."}, "notes": ["Spin–orbit coupling is left out. Where an edge is made of the levels of Tl or Pb or I, other than s levels, it can change that carrier's mass severalfold, and the other values change with the mass.", "Masses are in electron masses, at the polar phonons' energy from each band edge, and α is the Fröhlich coupling. The model leaves out short-range forces, which can trap a carrier whatever its α.", "Here k is in the reciprocal vectors of the cell that is given.", "The remaining notes are on the crystal's structure and ground state.", "Without spin–orbit coupling, the gap in r²SCAN+rVV10 of a halide of Tl or Pb is typically about 10% too narrow.", "With spin–orbit coupling a gap in r²SCAN+rVV10 is usually too narrow, so it needn't be nearer the real one than the gap without."], "caution": "Some of these results are doubtful; see the notes after them.", "values": {"electron_frohlich_coupling": 2.24, "electron_polaron_binding_meV": 26, "electron_polaron_mass_m_e": 0.52, "hole_frohlich_coupling": null, "hole_polaron_binding_meV": null, "hole_polaron_mass_m_e": null, "mean_longitudinal_polar_phonon_meV": 11}, "structure": {"cell": {"a": 9.849, "b": 18.967, "c": 4.578}, "sites": [["Tl", "4g", 0.1032, 0.4199, 0], ["Tl", "4g", 0.2021, 0.7046, 0], ["Pb", "2b", 0, 0, 0.5], ["I", "4g", 0.061, 0.8836, 0], ["I", "4h", 0.0959, 0.2855, 0.5], ["I", "4h", 0.1939, 0.5547, 0.5]], "relaxed_in": "r²SCAN+rVV10", "starting_structure": "a measured one from the Crystallography Open Database"}, "ground_state": {"method": "r²SCAN+rVV10", "program": "dft", "energy_above_hull_meV_per_atom": 0, "magnetic_order": "none"}, "notes_on_the_results": {"notes": ["ε∞ is 6.24 and ε₀ is 20.2, and 1/ε∞ − 1/ε₀, as a mean over directions, is 0.111. The longitudinal polar modes that screen most lie between 9 and 14 meV.", "Electrons, at Γ: the conductivity mass is 0.33, and α uses ⟨√m⟩² = 0.34. Summed over the polar modes, α is 2.24, and with a mean phonon of 11 meV the length √(ħ/2mω) is 31.5 Å. The polaron is bound by 26.4 meV, and its mass is 0.52. Another valley at the zone-boundary point k = (0, 0, 0.5), 0.07 eV further from the gap, is left out.", "Holes, at the zone-boundary point k = (0, 0, 0.5): the conductivity mass is 0.65, and α uses ⟨√m⟩² = 0.67. Summed over the polar modes, α is 3.15, and with a mean phonon of 11 meV the length √(ħ/2mω) is 22.3 Å. The polaron is bound by 37.8 meV, and its mass is 1.3. None of these numbers for the holes counts as a value, since in r²SCAN+rVV10 another valley at Γ, or a flat stretch of the band, lies within 0.05 eV of their edge, and the model leaves that out.", "The lowest vibration at Γ, at 16 cm⁻¹, is too near zero to tell whether the crystal would distort.", "The remaining notes are on the crystal's structure and ground state.", "The ground state's band edges weren't searched for again with spin–orbit coupling, so its gap with that may be too wide."]}, "run_times": {"this_property": ["r²SCAN+rVV10 finite-difference Γ-point phonons with their ground state (22 atoms, 16 k-points): 8.5 min on 16 vCPUs (Intel Xeon).", "r²SCAN DFPT permittivity and Born charges with their ground state (22 atoms, 16 k-points, further k-points of its own for the field's response): 2.5 min on 16 vCPUs (Intel Xeon).", "r²SCAN+rVV10 single point with band energies, 4 runs (22 atoms, 12 k-points): from 14 s (bands at 8 k-points) to 50 s (bands at 56 k-points) on 16 vCPUs (Intel Xeon), summing to 2.1 min.", "r²SCAN+rVV10 single point with band energies, 2 runs (22 atoms, 12 k-points, bands at 4 k-points): 35 to 40 s each on 4 vCPUs (Intel Xeon).", "Together these used 3.6 vCPU-hours."]}}